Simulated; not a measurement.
{"formula": "NaCu3F6", "space_group": "Cmmm", "property": "band gap", "method": {"name": "HSE06, without phonons or spin–orbit coupling", "program": "dft", "known_error": "In our tests HSE06 and r²SCAN disagreed on which magnets are half-metals, as on Co₂MnSi and Co₂FeSi, and we have no test of one spin's gap against measurement."}, "notes": ["HSE06 exaggerates a metal's splitting of the spins, and can make a half-metal of one that really has no such gap, or no moments.", "The calculation keeps the crystal's symmetry, so it could miss a gap that needs orbitals or charges to order, or atoms to pair.", "The remaining notes are on the crystal's structure and ground state.", "Without a U, r²SCAN can turn an insulating oxide or halide with moments into a metal.", "r²SCAN can give a metal moments that are too large, or that the real one lacks, and can choose the wrong order."], "structure": {"cell": {"a": 7.067, "b": 10.433, "c": 3.325}, "sites": [["Na", "2a", 0, 0, 0], ["Cu", "2b", 0.5, 0, 0], ["Cu", "4f", 0.25, 0.25, 0.5], ["F", "4j", 0, 0.1676, 0.5], ["F", "8p", 0.1939, 0.3737, 0]], "relaxed_in": "r²SCAN", "starting_structure": "a calculated one from the Alexandria database"}, "values": {"band_gap_eV": 0.0, "gap_of_one_spin_eV": 4.36, "sizes_of_the_largest_moments_within_atomic_spheres_μB": {"Cu": 0.62}}, "ground_state": {"method": "r²SCAN", "program": "dft", "energy_above_hull_meV_per_atom": 53, "band_gap_eV": 0.0, "magnetic_order": "ferromagnetic"}, "notes_on_the_results": {"notes": ["It is a half-metal in HSE06: the majority spin has a gap of 4.36 eV, with the Fermi level about 3.1 eV above the gap's lower edge.", "In r²SCAN it is a half-metal too."]}, "run_times": {"this_property": ["HSE06 single point with band energies, 2 runs (10 atoms, 128 k-points, bands at 4 k-points, spin-polarised): 61 to 68 s each on 16 vCPUs (Intel Xeon).", "PBEsol+U single point, 2 runs (10 atoms, 24 k-points, spin-polarised): 9 to 15 s each on 4 vCPUs (Intel Xeon).", "PBEsol+U search for the lowest filling of the orbitals (10 atoms, 24 k-points, spin-polarised, light settings): 13 s on 4 vCPUs (Intel Xeon).", "Together these used 37 vCPU-minutes."]}}